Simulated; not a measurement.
{"formula": "Cu2FeAl", "space_group": "P4/mmm", "property": "plasma frequency and Fermi velocity", "method": {"name": "r²SCAN", "program": "The DFT code and BoltzTraP2 26.3.1", "known_error": "In our tests on 28 metals, its plasma frequencies missed the measured ones by 13% in the median and were mostly too high, most of all in the magnets Fe and FeSn, at 1.7 and 2.6 times the measured."}, "notes": ["BoltzTraP2 interpolated the bands from 196 irreducible k-points. The sums over the Fermi surface are at 300 K, without spin–orbit coupling. The plasma frequency is Drude's, unscreened. All electrons are taken to have one mean free path λ, which isn't calculated. Correlations that make electrons heavier are left out.", "These are the figures of the magnetic order that is given, and can change much with that order.", "The remaining notes are on the crystal's structure and ground state.", "r²SCAN puts the magnetic metals Cr, Fe and Co too low in energy beside many of their compounds, so one that has been made can seem unstable, most of all where that element is among its competing phases.", "r²SCAN can give a metal moments that are too large, or that the real one lacks, and can choose the wrong order."], "values": {"plasma_frequency_eV": 4.06, "rms_fermi_velocity_1e5_m_per_s": 3.91, "resistivity_times_mean_free_path_1e-16_ohm_m2": 14.0, "lowest_plasma_frequency_eV": 2.15, "highest_plasma_frequency_eV": 4.73, "resistivity_times_mean_free_path_along_best_axis_1e-16_ohm_m2": 11.0, "resistivity_times_mean_free_path_along_worst_axis_1e-16_ohm_m2": 30.8}, "structure": {"cell": {"a": 3.623, "c": 3.684}, "sites": [["Cu", "2e", 0, 0.5, 0.5], ["Fe", "1a", 0, 0, 0], ["Al", "1c", 0.5, 0.5, 0]], "relaxed_in": "r²SCAN", "starting_structure": "a calculated one from the Alexandria database"}, "ground_state": {"method": "r²SCAN", "program": "dft", "energy_above_hull_meV_per_atom": 86, "magnetic_order": "antiferromagnetic"}, "notes_on_the_results": {"notes": ["The plasma frequency is 4.73 eV in the ab plane and 2.15 along c, with a root mean square of 4.06. On their own k-mesh, these sums have 0.50 states per eV and atom at the Fermi level.", "The resistivity times λ is 11.0 × 10⁻¹⁶ Ω m² in the ab plane and 30.8 along c, with a harmonic mean of 14.0."]}, "run_times": {"this_property": ["r²SCAN single point with band energies, 3 runs (8 atoms, 968 k-points, spin-polarised): from 12 s (bands at 90 k-points) to 27 s (bands at 320 k-points) on 16 vCPUs (Intel Xeon), summing to 58 s.", "BoltzTraP2, band interpolation and Boltzmann transport, 2 runs (8 atoms, 16 bands): 9 s (90 irreducible k-points) and 9 s (196 irreducible k-points) on 4 vCPUs (AMD EPYC).", "Together these used 17 vCPU-minutes."]}}